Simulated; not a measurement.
{"formula": "CsCdAsSe3", "space_group": "P2_1/c", "property": "point defect", "of": {"defect": "F on Se's site", "site": ["Se", "4e", 0.2085, 0.1148, 0.4719]}, "method": {"name": "r²SCAN+rVV10 supercell at one k-point, searched from several starting structures in PBEsol, corrected for its size, and set against HSE06's band edges", "program": "VASP 6.6.1, with our DFT code for the band edges and the permittivity, and pydefect 0.10.1 for the correction"}, "notes": ["Charges from +1 to −1 were calculated, in a supercell of 48 atoms whose images lie 12.5 Å apart. There, at one mean-value k-point, away from Γ, VASP relaxed 14 defect structures with PBEsol, and then, with r²SCAN+rVV10, the best at each charge that the defect held. A relaxation stops, often at its first step in the second functional, once it is predicted to gain under 4 meV more in the first or 8 meV in the second, and that gain is counted. One that runs out of steps may have up to 50 meV left. The size correction (after Kumagai and Oba) uses a static permittivity of 6.5 to 10.5 by axis. Of three sites it is on the one that is lowest at a charge of +1, by 0.10 and 0.25 eV in PBEsol. Its other charges were started only there, and on another site its levels may differ.", "F₂ is taken as no richer than at 1000 K and 1 bar, and all else is at 0 K.", "The remaining notes are on the crystal's structure and ground state.", "The gap in r²SCAN+rVV10 is typically 20 to 30% too narrow, by our tests."], "caution": "Some of these results are doubtful; see the notes after them.", "structure": {"cell": {"a": 10.377, "b": 6.886, "c": 14.674, "beta": 132.18}, "sites": [["Cs", "4e", 0.1169, 0.207, 0.1818], ["Cd", "4e", 0.4818, 0.1714, 0.1425], ["As", "4e", 0.4027, 0.6441, 0.0321], ["Se", "4e", 0.2085, 0.1148, 0.4719], ["Se", "4e", 0.2535, 0.6848, 0.3446], ["Se", "4e", 0.3387, 0.6533, 0.6341]], "relaxed_in": "r²SCAN+rVV10", "starting_structure": "a measured one from the Crystallography Open Database"}, "values": {"host_band_gap_eV": 2.83, "stable_charges": [1, -1], "further_charges_may_be_stable": true, "transition_levels": [{"charges": "+1/-1", "above_valence_band_eV": 1.53, "below_conduction_band_eV": 1.3}], "formation_energy_with_fermi_level_at_valence_band_top_eV": {"+1": 0.03, "0": 1.58, "-1": 3.09}, "formation_energy_with_fermi_level_in_mid_gap_eV": 1.45, "growth_for_these_energies": {"favours_the_defect": "most", "chemical_potentials_from_elements_at_0_K_eV": {"F": -3.41, "Se": -0.29}, "in_equilibrium_with": ["elemental As", "solid CdSe from the Materials Project", "solid CsAs₂Se₃ from the Materials Project", "solid Cs₂CdF₄ (structure by analogy)"]}, "capture_of_a_carrier": {"charge_before": -1, "captures": "hole", "zero_phonon_line_eV": 1.51, "relaxation_energy_eV": 0.69, "mean_phonon_energy_meV": 17, "huang_rhys_factor": 41.1, "classical_barrier_to_nonradiative_capture_eV": 0.25, "emission_peak_if_radiative_eV": 0.83, "emission_width_at_300_K_eV": 0.45}}, "ground_state": {"method": "r²SCAN+rVV10", "program": "our DFT code", "energy_above_hull_meV_per_atom": 0, "magnetic_order": "none"}, "notes_on_the_results": {"notes": ["Aligned by the mean electrostatic potential, HSE06's valence-band top lies 0.26 eV below r²SCAN+rVV10's, and its conduction-band bottom 0.25 eV above r²SCAN+rVV10's, whose gap is 2.32 eV with the supercell's settings. Unless it is said below, a deep level stays put while those edges move, so its depth changes by that edge's shift.", "The level (+1/−1) takes more than one electron at once, but there the charge 0 lies 0.02 eV higher, so near that a negative U isn't shown.", "At a charge of +1, it has 1 As at 1.88 Å and 1 Cd at 2.50 Å, where Se had 1 As at 2.37 Å and 1 Cd at 2.63 Å, and lies 0.9 Å off the site. At a charge of −1, it has 1 Cd at 2.22 Å and 2 Cs at 2.82 to 2.94 Å, where Se had 1 As at 2.37 Å and 1 Cd at 2.63 Å (of which 1 As is now 3.86 Å away), and lies 1.6 Å off the site, and one Cd atom has moved 0.8 Å towards the defect's site.", "At a charge of −1 the defect can capture a hole from the valence-band top, which frees 1.51 eV. The atoms then move, by 11.6 amu^½ Å in mass-weighted distance, and give 0.69 eV to phonons, so the emission peaks at 0.83 eV. Of that relaxation, 0.13 eV is the correction for the cell's size, mostly for the ions' polarisation beyond it. The motion and its forces are only those within the cell. By the forces that set off that motion, the phonons' mean energy is 17 meV, and so the Huang–Rhys factor is 41. That makes the band 0.25 eV wide at half its height in the cold, and 0.45 eV at 300 K. The two states' parabolas cross 0.25 eV up, which is the classical barrier to capture without light. Any error in HSE06's gap passes into these energies. This capture is at the level (0/−1), 1.51 eV above the valence-band top and 1.32 eV below the conduction-band bottom. That isn't among the levels above, since the state at a charge of 0 misses being stable by 0.02 eV where it comes nearest. In that state, with one unpaired electron and 67% of the atoms' spin on one As, it has 1 Cd at 2.16 Å and 1 Cs at 2.93 Å, where Se had 1 As at 2.37 Å and 1 Cd at 2.63 Å (of which 1 As is now 3.34 Å away), and lies 1.3 Å off the site, and one Cs atom has moved 0.8 Å towards the defect's site. Stiff modes rule the phonons' mean energy, so the Huang–Rhys factor is a lower bound. In our tests in GaN, this method's emission peaks were 0.15 to 0.9 eV too low.", "Only the nearest neighbours are listed, so longer bonds may be left out. HSE06 often makes so wide a gap too narrow, by a few tenths of an eV or, in the widest, by over 2 eV, so levels may lie further from one edge or both than is given, and one just inside the true gap may be missed. The edges' error also passes into the formation energies of charged states, and of those with a shallow or localised carrier."], "on_the_method": {"known_error": "Twenty donors' levels were 0.15 eV from measured ones on average, but the seven deeper than 0.1 eV were 0.4 off and the worst 1.4; formation energies were 0.5 eV off for Schottky and Frenkel pairs, nearly all in halides, and a like calculation of neutral oxygen vacancies was 0.8 eV off."}}, "run_times": {"this_property": ["Our DFT code, r²SCAN single point (24 atoms, 18 k-points): 27 s on 4 vCPUs (AMD EPYC).", "Our DFT code, r²SCAN single point (24 atoms, 54 k-points): 19 s on 16 vCPUs (AMD EPYC).", "Our DFT code, r²SCAN single point with band energies, 4 runs (24 atoms): from 15 s (45 k-points, bands at 4 k-points) to 35 s (18 k-points, bands at 58 k-points) on 16 vCPUs, summing to 1.7 min.", "Our DFT code, HSE06 single point with band energies (24 atoms, 18 k-points, bands at 3 k-points): 6.3 min on 32 vCPUs (Intel Xeon).", "Our DFT code, r²SCAN DFPT Γ-point phonons, permittivity and Born charges with their ground state (24 atoms, 24 k-points, further k-points of its own for the field's response): 8.0 min on 16 vCPUs (Intel Xeon).", "pydefect, finite-size charge corrections, 14 runs: 2 to 3 s each on 4 vCPUs (AMD EPYC), summing to 29 s.", "Its runs, timed or not, include those on the perfect crystal, and any on an element, but not those behind its hull of competing phases."]}}